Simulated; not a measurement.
{"formula": "Sc3NiIr2", "space_group": "P4/mmm", "property": "optical response and colour of a metal", "method": {"name": "r²SCAN", "program": "dft", "known_error": "In our tests on 21 metals, its reflectance near 633 nm missed the measured one by 4 percentage points in the median, but by 19 to 28 in copper, TiN and AuAl₂, and in an earlier test by 38 in VN."}, "notes": ["The spectrum is that of independent particles, without local fields or spin–orbit coupling. The free electrons' damping isn't calculated, but taken as 0.1 eV. The transitions between bands are smeared by 0.1 eV, and their lifetimes, which would smooth peaks and dips, are left out.", "A reflectance is a flat surface's at normal incidence, and the colour is that of its mirror reflection in daylight. They and ε are means over polarisations. The film is free-standing and has that mean ε, and the sunlight is AM1.5G. The sphere is far smaller than the wavelength, and a value for a range is a mean over photon energy. The dip is the lowest clear local minimum from 390 to 750 nm, and its place is only rough.", "The lowest plasmon is taken as the first energy at which ε₁ rises through zero with an ε₂ under 2, or under 5 if that zero is sharp. The strongest peak of energy loss can lie far higher. Over 8 eV ε₁ often grazes zero, so the plasmon can be many eV wide, and another zero could have counted. Its energy hasn't been tested against measurement."], "caution": "The crystal's structure or ground state is in some doubt; see the notes after the results.", "values": {"unscreened_plasma_energy_of_free_electrons_eV": 4.87, "least_unscreened_plasma_energy_over_polarisations_eV": 3.86, "polarisation_of_plasmon_and_onset": "along c", "lowest_plasmon_eV": 12.86, "interband_onset_eV": null, "reflectance_percent": {"450 nm": 34, "550 nm": 44, "633 nm": 56, "650 nm": 58}, "permittivity_at_633_nm": {"ε1": -5.4, "ε2": 11}, "dip_in_reflectance": {"wavelength_nm": 420, "reflectance_percent": 32}, "interband_ε2": {"0.5 eV": 63, "0.75 eV": 51, "1 eV": 50, "1.25 eV": 28, "1.5 eV": 19, "2 eV": 10, "3 eV": 7.9, "5 eV": 16}, "plasmonic_quality_−ε1/ε2_at_633_nm": 0.49, "colour_CIELAB": {"L*": 73, "a*": 7, "b*": 14, "C*": 16}, "sunlight_absorbed_by_an_opaque_piece_percent": 40, "daylight_through_a_10_nm_film_percent": 43, "width_of_hyperbolic_range_eV": 0.0, "absorption_of_a_small_sphere_in_water_um2_per_um3": {"400 to 700 nm": 21, "700 to 1350 nm": 4.9}, "mean_interband_ε2_from_800_to_2500_nm": 42}, "structure": {"cell": {"a": 3.162, "c": 9.773}, "sites": [["Sc", "1a", 0, 0, 0], ["Sc", "2g", 0, 0, 0.3372], ["Ni", "1d", 0.5, 0.5, 0.5], ["Ir", "2h", 0.5, 0.5, 0.1705]], "relaxed_in": "r²SCAN", "starting_structure": "a calculated one from the Alexandria database"}, "ground_state": {"method": "r²SCAN", "program": "dft", "energy_above_hull_meV_per_atom": 20, "magnetic_order": "none"}, "notes_on_the_results": {"notes": ["The free electrons' plasma energy is 4.87 eV (3.9 across c and 6.4 along c). The plasmon is given for light polarised along c, where the crystal conducts best. That polarisation's ε₁ first rises through zero at 2.30 eV, but with an ε₂ of 6.5 that is too damped to count as a plasmon. The lowest zero that is sharp, or has little loss, is the plasmon at 12.86 eV.", "Up to 8 eV, the mean ε₂ of the transitions between bands has a local peak of 17 at 4.4 eV. For light polarised along c, the ε₂ of the transitions between bands is already over 1 at 0.3 eV, the lowest energy that is looked at, so no onset is given. A clear window, in which it stays under 1 just above the plasmon, is looked for only where the plasmon lies under 5 eV.", "At 633 nm, depending on the polarisation, it reflects 57% across c and 54% along c, a contrast of 3 points.", "Between 0.5 and 5 eV, a small sphere of it in water absorbs with its most prominent peak at 2.30 eV, where its cross-section for each volume is 26 μm² per μm³ and ε is 0.05 + 6.5i for the polarisation that absorbs most. By 5 eV that cross-section has risen further, to 35. The sphere's plasmon needs ε₁ near −3.5 and a small ε₂.", "From 4.40 eV to 4.86 eV, ε₁ is negative for one polarisation and positive for another, and that is the widest of several such stretches. But to count as hyperbolic it has to be larger in size than ε₂ in both, and no such range is 0.05 eV wide. Within that stretch it comes nearest at 4.79 eV, where ε is −0.81 + 15i across c and 1.0 + 18i along c.", "The remaining notes are on the crystal's structure and ground state.", "Another structure of this formula, one built by analogy with a form of Sc₃NiPt₂, in space group P-3m1, lies 18 meV per atom below the crystal."]}, "run_times": {"this_property": ["r²SCAN single point with independent-particle optics (6 atoms, 588 k-points, 147-point k-mesh for the optics, 104 bands, k·p interpolation between the k-points): 77 s on 4 vCPUs (Intel Xeon)."]}}